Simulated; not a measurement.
{"case": "O as an interstitial at the interface of TiN(001) on Si(001)", "method": "The results below are calculated by density functional theory, and not measured. Each follows the name of its functional. The learned potential PET-MAD relaxed 234 starting structures. From its lowest, the roomiest holes and displacements of the best, r²SCAN in our DFT code (PAW, 500 eV, Gaussian smearing of 0.1 eV) relaxed 22 to 0.02 eV/Å on a shifted 3×3 k-mesh, and gave the listed sites' values on 5×5. The slab has a dipole correction. Its two ends are held, at the distance that PET-MAD's relaxation or else the clean cell gave, unless r²SCAN's stress across it was over 0.3 GPa and so reset that. HSE06, also in our DFT code, ran on the whole cell at r²SCAN's structures. Its value is its difference from r²SCAN on 2×2, added to r²SCAN's. Taking that on 2×2 with another shift instead moves the energies and shifts that are given by up to 0.06 eV. For 4 of HSE06's sites our DFT code warned that a state with a gap or unpaired electrons might lie lower, which wasn't pursued. Band edges are the bulk crystal's in the same functional, placed in the cell by the potential at its atoms. For the lower density, only each region's lowest site, and any undistorted rival of a distorted one, were relaxed again by r²SCAN in a wider cell, with spin where they had it and values on 3×3. The meshes leave a change of under about 0.03 eV between the densities unresolved. A site has spin only where a moment is given. Nothing has spin–orbit coupling.", "check_against_measurements": "This method failed its check against measurements: r²SCAN missed 14 segregation and partition energies at silicides and germanides by 0.46 eV (root mean square), against 0.28 eV for guessing zero, though nearly all of those rest on one study each and about half weren't at equilibrium. Its shifts at the lowest site missed 22 measured changes in the effective barrier, mostly at unknown densities of dopant, by 0.26 eV, against 0.29 eV for guessing no change, and had the right sign for only 11 of the 15 that were 0.1 eV or more. No measurement tested the segregation energy from the semiconductor's interior, which site is lowest, the barriers themselves, or any value in HSE06 or at the lower density.", "numerical_checks": "In 24 cases at contacts, r²SCAN single points in VASP came within 0.08 eV of our DFT code's for one segregation energy each and any shift, and a finer k-mesh moved those by up to 0.04 eV. A longer search found no lower site for that energy but for a form of Se in Si that only a dense sheet can take. A slab thinner by a fifth moved four dopants' energies at one contact by up to 0.07 eV from the semiconductor's interior and 0.13 eV from the metal's.", "limits": "This is one ordered interface at 0 K, with one dopant atom in each cell. It has no steps, dislocations, vacancies, clusters or second phases, which can dominate a real sample, and nothing tests whether so much of the dopant would dissolve.", "interface": "Calculated figures here are r²SCAN's, unless another method is named. TiN (rock salt, space group Fm-3m, with a = 4.23 Å before straining) is laid with its (001) face on Si(001), and its [1 0 0] direction along the semiconductor's [3 1 0]. The semiconductor has r²SCAN's own lattice, and the contact is strained to fit it, by +1.7% both along that direction and across it. That leaves it under a mean tension of 7.1 GPa, which a relaxed film lacks. That stress lowers a dopant's energy inside the contact by about 0.22 eV for each 5 Å³ that it adds, and does the opposite for one that shrinks the crystal. This orientation was picked because it fits a small cell, and needn't be the one in which a real film grows. The Si ends in a plane of 5 Si, with 2 bonds between those atoms. The next plane has 8 Ti and 8 N, and the one over it 8 Ti and 8 N. The bonds from the semiconductor to the contact, up to 1.2 times the sum of the covalent radii, are 6 Si–Ti of 2.56 to 2.91 Å and 2 Si–N of 1.84 to 1.86 Å. The slab has 30 Å of the semiconductor under 15 Å of the contact. The contact's far face is held on the strained crystal's sites, and is bare. Hydrogen closes every bond of the semiconductor's far face. The learned potential PET-MAD searched over where the contact begins and how the two lie, and r²SCAN relaxed 2 of its lowest structures. The lowest of those was taken. Short anneals with that potential then found no lower arrangement of the same atoms, and in r²SCAN another is only 0.18 eV higher. The search may have missed a lower structure, and kept only abrupt ones, so any mixing or further reaction of the two crystals is left out. The structure wasn't compared with a measured one.", "definitions": "The segregation energy is that of the cell with O on the lowest site found at the interface, less that with it on the lowest found in one side's interior, both as an interstitial. It is negative where the dopant prefers the interface, which reaches from about 3.0 Å under the boundary to 4.3 Å over it. The boundary is the height at which Si, below, meets TiN. The energies in sites count from that lowest site at the interface. Every cell is neutral and has one dopant, so in an interior too the dopants form a sheet. Its carriers can pass to the other side, 1 to 2 nm away, so that reference isn't a bulk crystal's at a set Fermi level. The shift is the doped cell's barrier for electrons less the clean cell's, from the electrostatic potential at the deep atoms of each side, so that it includes any band bending in the first 1 to 2 nm. The barrier for holes changes by as much the other way. A barrier lies between the Fermi level and a band edge of bulk Si, and is negative where the Fermi level is in that band. O was also tried in place of Si, with DFT only where the potential put that near the lowest. Sites that replace different atoms are compared at the chemical potentials that the crystals Si and TiN set. It wasn't tried in place of Ti or N, where it may lie lower.", "warnings": ["HSE06 had a coarse k-mesh here, on which other contacts' shifts were up to about 0.1 eV off.", "In r²SCAN the fit leaves TiN under a mean tension of 7.1 GPa, which can move a misfitting dopant's energy there by tenths of an eV from a relaxed film's."], "dopant_density_in_1e14_per_cm2": 1.35, "segregation_energy_eV": {"from the interior of Si": {"r2SCAN": -1.64, "HSE06": -1.64}, "from the interior of TiN": {"r2SCAN": -5.66, "HSE06": -5.5}}, "electron_barrier_shift_eV": {"r2SCAN": -0.01, "HSE06": -0.01}, "lowest_site_at_the_interface": {"relaxed_in": "r2SCAN", "place": "the interface", "sort": "as an interstitial", "height_over_the_boundary_A": -1.0, "neighbours": "2 Si at 1.69 to 1.72 Å and 1 Ti at 2.26 Å"}, "partition_energy_eV": {"inside TiN less inside Si": {"r2SCAN": 4.02, "HSE06": 3.86}}, "barriers_eV": {"r2SCAN": {"clean": {"for electrons": 0.54, "for holes": 0.24}, "doped": {"for electrons": 0.53, "for holes": 0.25}}, "HSE06": {"clean": {"for electrons": 0.68, "for holes": 0.47}, "doped": {"for electrons": 0.67, "for holes": 0.48}}}, "at_a_lower_density_in_r2SCAN": {"dopant_density_in_1e14_per_cm2": 0.67, "segregation_energy_eV": {"from the interior of Si": -1.63, "from the interior of TiN": -5.61}, "electron_barrier_shift_eV": 0.0, "neighbours_at_the_interface": "2 Si at 1.69 to 1.72 Å and 1 Ti at 2.27 Å"}, "sites": [{"relaxed_in": "r2SCAN", "place": "the interior of Si", "sort": "as an interstitial", "height_over_the_boundary_A": -13.9, "neighbours": "2 Si at 1.61 Å", "counts_as_the_interface": false, "energy_eV": {"r2SCAN": 1.64, "HSE06": 1.64}}, {"relaxed_in": "r2SCAN", "place": "the interface", "sort": "as an interstitial", "height_over_the_boundary_A": -1.0, "neighbours": "2 Si at 1.69 to 1.72 Å and 1 Ti at 2.26 Å", "counts_as_the_interface": true, "energy_eV": {"r2SCAN": 0.0, "HSE06": 0.0}, "electron_barrier_shift_eV": {"r2SCAN": -0.01, "HSE06": -0.01}}, {"relaxed_in": "r2SCAN", "place": "the interface", "sort": "as an interstitial", "height_over_the_boundary_A": -1.0, "neighbours": "2 Si at 1.70 to 1.73 Å and 1 Ti at 2.22 Å", "counts_as_the_interface": true, "energy_eV": {"r2SCAN": 0.04, "HSE06": 0.0}, "electron_barrier_shift_eV": {"r2SCAN": 0.0, "HSE06": -0.01}}, {"relaxed_in": "r2SCAN", "place": "the interface", "sort": "as an interstitial", "height_over_the_boundary_A": -0.8, "neighbours": "2 Si at 1.68 to 1.76 Å and 1 Ti at 2.09 Å", "counts_as_the_interface": true, "energy_eV": {"r2SCAN": 0.18}, "electron_barrier_shift_eV": {"r2SCAN": -0.04}}, {"relaxed_in": "r2SCAN", "place": "the interface", "sort": "as an interstitial", "height_over_the_boundary_A": -0.8, "neighbours": "1 Si at 1.65 Å and 1 Ti at 1.88 Å", "largest_move_of_another_atom_A": 0.8, "counts_as_the_interface": true, "energy_eV": {"r2SCAN": 0.8}, "electron_barrier_shift_eV": {"r2SCAN": 0.18}}, {"relaxed_in": "r2SCAN", "place": "the interior of TiN", "sort": "as an interstitial", "height_over_the_boundary_A": 6.3, "neighbours": "4 Ti at 1.92 to 1.93 Å", "counts_as_the_interface": false, "energy_eV": {"r2SCAN": 5.66, "HSE06": 5.5}}, {"relaxed_in": "r2SCAN", "place": "the interior of TiN", "sort": "as an interstitial", "height_over_the_boundary_A": 8.5, "neighbours": "4 Ti at 1.91 to 1.92 Å", "counts_as_the_interface": false, "energy_eV": {"r2SCAN": 5.71}}], "change_in_an_electrons_potential_energy": {"about": "In r²SCAN, with the dopant on that lowest site: the median over the other atoms in slices of 4 Å, against the deep atoms of Si.", "height_over_the_boundary_A": [-30, -26, -21, -18, -15, -11, -6, -2, 2, 6, 11, 15], "eV": [0.0, 0.0, 0.0, 0.0, 0.0, 0.0, -0.01, 0.02, 0.02, 0.01, 0.01, 0.01]}, "structures": {"about": "Cartesian positions in Å, both relaxed in r²SCAN. The doped one has the lowest site at the interface, and began from PET-MAD's relaxed structure. Atoms count from 1.", "cell": [[3.8496, 7.6993, 0.0], [-7.6993, 3.8496, 0.0], [0.0, 0.0, 61.0836]], "boundary_z": 38.74, "held_atoms": [1, 2, 9, 10, 17, 18, 25, 26, 33, 34, 41, 42, 43, 44, 45, 46, 47, 48, 49, 50, 180, 181, 182, 183, 190, 191, 192, 193, 200, 201, 202, 203, 210, 211, 212, 213, 220, 221, 222, 223, 230, 231, 232, 233, 240, 241, 242, 243, 250, 251, 252, 253], "clean": ["Si 1.914 4.133 7.873", "Si -3.861 3.785 9.159", "Si -3.861 5.714 10.517", "Si -1.936 1.902 11.876", "Si -1.936 3.827 13.236", "Si -3.861 11.524 14.596", "Si -0.011 1.899 15.957", "Si -1.936 9.599 17.317", "Si 1.914 7.982 7.873", "Si -3.861 7.634 9.159", "Si -3.861 9.564 10.517", "Si -1.936 5.752 11.876", "Si -1.936 7.677 13.236", "Si -0.011 3.824 14.596", "Si -0.011 5.749 15.957", "Si -5.786 5.750 17.317", "Si -1.936 4.133 7.873", "Si -3.861 11.484 9.159", "Si -0.011 1.864 10.517", "Si -1.936 9.601 11.876", "Si -5.786 3.827 13.236", "Si -0.011 7.674 14.596", "Si -0.011 9.599 15.957", "Si 1.914 5.750 17.317", "Si -1.936 7.982 7.873", "Si -0.011 3.785 9.159", "Si -0.011 5.714 10.518", "Si -5.786 5.752 11.876", "Si 1.914 3.827 13.236", "Si -3.861 3.824 14.596", "Si -3.861 5.749 15.957", "Si -1.936 1.900 17.317", "Si -5.786 4.133 7.873", "Si -0.011 7.634 9.159", "Si -0.011 9.563 10.517", "Si 1.914 5.752 11.876", "Si 1.914 7.677 13.236", "Si -3.861 7.674 14.596", "Si -3.861 9.599 15.957", "Si -1.936 5.750 17.317", "H 1.915 5.606 7.671", "H -5.786 7.416 6.500", "H -1.936 1.756 7.670", "H 1.914 7.415 6.500", "H -1.935 3.566 6.500", "H -1.937 5.606 7.671", "H -1.935 9.455 7.669", "H -1.936 7.415 6.500", "H -5.785 5.606 7.670", "H -5.785 3.566 6.500", "Si -5.786 3.825 18.677", "Si -0.011 7.674 20.039", "Si -0.011 9.599 21.399", "Si 1.915 5.751 22.760", "Si 1.915 7.676 24.121", "Si -3.861 7.675 25.482", "Si -3.862 9.599 26.844", "Si -1.931 5.741 28.196", "Si -1.934 7.659 29.558", "Si -0.016 3.816 30.934", "Si 1.914 3.825 18.678", "Si -3.861 3.825 20.038", "Si -3.861 5.749 21.398", "Si -1.936 1.901 22.760", "Si -1.936 3.825 24.122", "Si -3.859 11.525 25.483", "Si -0.005 1.902 26.842", "Si -1.939 9.595 28.207", "Si -5.783 3.824 29.566", "Si -0.009 7.675 30.918", "Si 1.913 7.675 18.677", "Si -3.861 7.674 20.038", "Si -3.861 9.600 21.397", "Si -1.937 5.749 22.760", "Si -1.938 7.676 24.118", "Si -0.008 3.824 25.478", "Si -0.011 5.751 26.834", "Si -5.781 5.755 28.209", "Si 1.908 3.840 29.565", "Si -3.853 3.817 30.923", "Si -1.936 3.825 18.677", "Si 3.838 7.675 20.037", "Si -0.012 1.901 21.398", "Si -1.937 9.600 22.758", "Si -5.787 3.825 24.118", "Si -0.014 7.677 25.477", "Si -0.017 9.600 26.839", "Si 1.908 5.758 28.200", "Si 1.912 7.689 29.554", "Si -3.861 7.680 30.913", "Si -1.936 7.675 18.678", "Si -0.011 3.826 20.038", "Si -0.011 5.750 21.400", "Si -5.786 5.750 22.758", "Si -5.783 7.674 24.118", "Si -3.864 3.826 25.480", "Si -3.860 5.749 26.842", "Si -1.937 1.904 28.191", "Si -1.932 3.818 29.560", "Si 3.833 7.691 30.916", "Si -0.006 5.750 32.273", "Si -5.789 5.695 33.697", "Si -5.741 7.621 35.017", "Si -3.733 3.901 36.482", "Si -2.963 5.871 37.786", "Si -0.008 9.591 32.292", "Si 1.953 5.672 33.599", "Si 1.962 7.546 34.968", "Si -3.819 7.685 36.459", "Si -4.519 9.461 37.886", "Si -3.897 5.752 32.265", "Si -1.945 1.863 33.666", "Si -1.974 3.901 34.882", "Si 3.793 7.596 36.510", "Si -0.721 1.951 37.392", "Si -3.832 9.616 32.261", "Si -1.969 5.829 33.581", "Si -1.963 7.769 34.954", "Si -0.063 3.838 36.191", "Si -0.361 5.757 37.490", "Si -0.013 1.894 32.314", "Si -1.927 9.694 33.662", "Si -5.761 3.837 35.187", "Si -0.009 7.681 36.215", "Si -3.103 1.850 37.394", "Ti -3.265 11.116 39.940", "N -3.273 6.156 39.576", "Ti -4.254 9.092 41.889", "N -4.216 4.264 41.935", "Ti -5.172 7.151 44.004", "N -1.339 10.040 44.079", "Ti -2.174 8.205 39.939", "N -2.282 3.321 39.925", "Ti -3.243 6.187 41.915", "N 0.590 9.084 41.991", "Ti -4.233 4.269 44.041", "N -0.373 7.150 44.073", "Ti 0.635 9.079 39.910", "N 0.604 4.201 39.901", "Ti -0.355 7.158 41.972", "N -0.377 2.329 41.990", "Ti -1.345 5.231 44.060", "N 2.508 8.107 44.085", "Ti 1.414 6.198 39.751", "N -6.136 5.215 39.842", "Ti 0.592 4.277 41.978", "N -3.269 11.005 41.937", "Ti -0.367 2.331 44.083", "N -4.231 9.076 44.028", "Ti -5.302 7.080 39.928", "N -1.349 10.057 39.869", "Ti -6.168 5.240 41.971", "N -2.304 8.118 41.919", "Ti -3.266 10.995 44.045", "N -3.260 6.191 44.039", "Ti -4.230 4.161 39.938", "N -0.396 7.240 39.908", "Ti -1.325 10.029 41.971", "N -1.330 5.224 41.949", "Ti -2.305 8.112 44.018", "N -2.299 3.304 44.088", "Ti -1.272 5.145 39.907", "N 2.490 8.087 39.914", "Ti -2.272 3.283 42.001", "N 1.547 6.181 41.914", "Ti 0.589 9.085 44.088", "N 0.589 4.263 44.076", "Ti -0.381 2.341 39.912", "N -4.165 9.104 39.673", "Ti 2.481 8.090 41.983", "N -5.184 7.148 41.913", "Ti 1.546 6.180 44.089", "N -6.149 5.225 44.077", "Ti -6.142 5.226 46.181", "N -2.302 8.113 46.146", "Ti -3.265 11.001 48.260", "N -3.265 6.190 48.271", "Ti -4.226 9.077 50.367", "N -4.226 4.264 50.373", "Ti -5.188 7.151 52.482", "N -1.338 10.038 52.482", "Ti -6.150 5.226 54.584", "N -2.300 8.113 54.584", "Ti -1.346 10.042 46.184", "N -1.339 5.227 46.161", "Ti -2.299 8.114 48.263", "N -2.303 3.304 48.284", "Ti -3.263 6.188 50.359", "N 0.586 9.075 50.373", "Ti -4.225 4.263 52.482", "N -0.376 7.151 52.482", "Ti -1.338 10.038 54.584", "N -1.338 5.226 54.584", "Ti -2.306 3.307 46.174", "N 1.550 6.188 46.165", "Ti 0.587 9.073 48.261", "N 0.589 4.264 48.280", "Ti -0.374 7.151 50.381", "N -0.375 2.339 50.373", "Ti -1.338 5.226 52.482", "N 2.512 8.113 52.482", "Ti -2.300 3.301 54.584", "N 1.549 6.188 54.584", "Ti 2.517 8.108 46.173", "N -5.186 7.152 46.142", "Ti 1.548 6.187 48.251", "N -6.147 5.226 48.279", "Ti 0.587 4.264 50.379", "N -3.262 11.000 50.373", "Ti -0.376 2.339 52.482", "N -4.225 9.076 52.482", "Ti 2.512 8.113 54.584", "N -5.188 7.151 54.584", "Ti -4.223 9.068 46.177", "N -4.225 4.265 46.152", "Ti -5.189 7.150 48.266", "N -1.340 10.038 48.279", "Ti -6.152 5.225 50.368", "N -2.301 8.113 50.373", "Ti -3.263 11.000 52.482", "N -3.263 6.188 52.482", "Ti -4.225 9.076 54.584", "N -4.225 4.264 54.584", "Ti -3.266 6.192 46.184", "N 0.586 9.075 46.175", "Ti -4.225 4.263 48.262", "N -0.379 7.150 48.282", "Ti -1.337 10.037 50.367", "N -1.339 5.226 50.372", "Ti -2.300 8.113 52.482", "N -2.300 3.301 52.482", "Ti -3.263 6.188 54.584", "N 0.587 9.076 54.584", "Ti -0.383 7.153 46.168", "N -0.375 2.338 46.175", "Ti -1.338 5.227 48.262", "N 2.513 8.112 48.284", "Ti -2.300 3.300 50.382", "N 1.549 6.188 50.369", "Ti 0.587 9.076 52.482", "N 0.587 4.263 52.482", "Ti -0.376 7.151 54.584", "N -0.376 2.339 54.584", "Ti 0.592 4.261 46.172", "N -3.265 10.998 46.151", "Ti -0.376 2.342 48.261", "N -4.224 9.073 48.274", "Ti 2.510 8.113 50.382", "N -5.187 7.150 50.374", "Ti 1.549 6.188 52.482", "N -6.150 5.226 52.482", "Ti 0.587 4.264 54.584", "N -3.263 11.000 54.584"], "doped": ["Si 1.914 4.133 7.787", "Si -3.861 3.785 9.072", "Si -3.867 5.711 10.432", "Si -1.944 1.886 11.792", "Si -1.948 3.807 13.153", "Si -3.874 11.494 14.514", "Si -0.030 1.866 15.876", "Si -1.956 9.556 17.237", "Si 1.914 7.982 7.786", "Si -3.861 7.634 9.072", "Si -3.867 9.560 10.432", "Si -1.943 5.736 11.792", "Si -1.948 7.657 13.153", "Si -0.025 3.795 14.514", "Si -0.030 5.716 15.876", "Si -5.806 5.707 17.237", "Si -1.936 4.133 7.787", "Si -3.861 11.484 9.072", "Si -0.017 1.861 10.432", "Si -1.943 9.585 11.792", "Si -5.798 3.807 13.153", "Si -0.025 7.644 14.514", "Si -0.030 9.566 15.876", "Si 1.893 5.707 17.237", "Si -1.936 7.982 7.786", "Si -0.011 3.785 9.072", "Si -0.017 5.711 10.432", "Si -5.793 5.735 11.792", "Si 1.901 3.807 13.153", "Si -3.875 3.795 14.514", "Si -3.879 5.716 15.876", "Si -1.956 1.857 17.237", "Si -5.786 4.133 7.787", "Si -0.011 7.634 9.072", "Si -0.017 9.560 10.432", "Si 1.906 5.735 11.792", "Si 1.902 7.657 13.153", "Si -3.875 7.644 14.514", "Si -3.879 9.566 15.876", "Si -1.956 5.707 17.237", "H 1.915 5.606 7.584", "H -5.786 7.416 6.414", "H -1.936 1.756 7.583", "H 1.914 7.415 6.413", "H -1.935 3.566 6.414", "H -1.937 5.606 7.584", "H -1.935 9.455 7.582", "H -1.936 7.415 6.413", "H -5.785 5.606 7.584", "H -5.785 3.566 6.414", "Si -5.811 3.778 18.599", "Si -0.038 7.618 19.961", "Si -0.043 9.539 21.322", "Si 1.881 5.680 22.684", "Si 1.876 7.602 24.046", "Si -3.900 7.591 25.409", "Si -3.906 9.512 26.772", "Si -1.974 5.644 28.122", "Si -1.981 7.556 29.485", "Si -0.070 3.709 30.871", "Si 1.889 3.778 18.599", "Si -3.887 3.768 19.960", "Si -3.892 5.689 21.321", "Si -1.969 1.831 22.684", "Si -1.974 3.752 24.047", "Si -3.900 11.440 25.409", "Si -0.053 1.814 26.768", "Si -1.984 9.499 28.137", "Si -5.836 3.724 29.498", "Si -0.057 7.563 30.850", "Si 1.888 7.628 18.599", "Si -3.887 7.618 19.960", "Si -3.893 9.540 21.321", "Si -1.969 5.679 22.684", "Si -1.975 7.602 24.044", "Si -0.046 3.741 25.404", "Si -0.053 5.664 26.760", "Si -5.831 5.655 28.135", "Si 1.849 3.735 29.490", "Si -3.907 3.712 30.857", "Si -1.961 3.778 18.598", "Si 3.812 7.619 19.960", "Si -0.043 1.841 21.322", "Si -1.970 9.530 22.682", "Si -5.825 3.752 24.044", "Si -0.053 7.594 25.404", "Si -0.061 9.515 26.768", "Si 1.863 5.661 28.129", "Si 1.864 7.589 29.486", "Si -3.918 7.557 30.827", "Si -1.961 7.628 18.599", "Si -0.038 3.769 19.960", "Si -0.043 5.690 21.323", "Si -5.818 5.679 22.682", "Si -5.821 7.600 24.043", "Si -3.904 3.743 25.407", "Si -3.905 5.663 26.771", "Si -1.984 1.810 28.123", "Si -1.984 3.722 29.494", "Si 3.781 7.583 30.853", "Si -0.065 5.641 32.218", "Si -5.844 5.587 33.650", "Si -5.814 7.511 34.997", "Si -3.867 3.523 36.321", "Si -2.970 5.985 37.889", "Si -0.059 9.480 32.218", "Si 1.902 5.540 33.533", "Si 1.916 7.417 34.892", "Si -3.868 7.645 36.420", "Si -4.537 9.420 37.870", "Si -3.957 5.643 32.205", "Si -2.003 1.749 33.606", "Si -2.051 3.787 34.834", "Si 3.735 7.494 36.445", "Si -0.779 1.821 37.380", "Si -3.902 9.482 32.167", "Si -2.034 5.714 33.527", "Si -2.021 7.657 34.895", "Si -0.154 3.710 36.171", "Si -0.459 5.633 37.466", "Si -0.067 1.786 32.257", "Si -2.002 9.546 33.552", "Si -5.864 3.668 35.064", "Si -0.054 7.480 36.132", "Si -3.160 1.594 37.341", "Ti -3.254 11.139 39.940", "N -3.229 6.255 39.632", "Ti -4.242 9.113 41.894", "N -4.203 4.292 41.923", "Ti -5.163 7.169 44.005", "N -1.330 10.061 44.075", "Ti -2.149 8.250 39.948", "N -2.270 3.344 39.904", "Ti -3.229 6.214 41.909", "N 0.601 9.109 41.988", "Ti -4.222 4.289 44.038", "N -0.363 7.169 44.074", "Ti 0.646 9.110 39.899", "N 0.615 4.225 39.903", "Ti -0.348 7.178 41.972", "N -0.369 2.351 41.979", "Ti -1.336 5.248 44.058", "N 2.517 8.126 44.082", "Ti 1.432 6.239 39.765", "N -6.132 5.251 39.845", "Ti 0.594 4.290 41.980", "N -3.256 11.030 41.931", "Ti -0.362 2.347 44.082", "N -4.220 9.096 44.028", "Ti -5.305 7.121 39.933", "N -1.330 10.099 39.851", "Ti -6.144 5.263 41.966", "N -2.289 8.147 41.923", "Ti -3.255 11.016 44.039", "N -3.250 6.210 44.039", "Ti -4.222 4.180 39.876", "N -0.375 7.256 39.913", "Ti -1.301 10.067 41.964", "N -1.319 5.250 41.959", "Ti -2.295 8.134 44.017", "N -2.290 3.321 44.085", "Ti -1.241 5.176 39.922", "N 2.498 8.100 39.917", "Ti -2.273 3.320 41.992", "N 1.560 6.204 41.911", "Ti 0.596 9.104 44.083", "N 0.598 4.280 44.075", "Ti -0.378 2.354 39.892", "N -4.145 9.133 39.663", "Ti 2.494 8.124 41.980", "N -5.172 7.173 41.914", "Ti 1.556 6.199 44.085", "N -6.141 5.244 44.073", "Ti -6.135 5.239 46.178", "N -2.295 8.128 46.145", "Ti -3.260 11.010 48.259", "N -3.260 6.200 48.271", "Ti -4.223 9.082 50.365", "N -4.223 4.269 50.372", "Ti -5.188 7.151 52.482", "N -1.338 10.038 52.482", "Ti -6.150 5.226 54.584", "N -2.300 8.113 54.584", "Ti -1.339 10.056 46.184", "N -1.332 5.240 46.161", "Ti -2.294 8.123 48.261", "N -2.298 3.313 48.282", "Ti -3.260 6.193 50.359", "N 0.589 9.080 50.373", "Ti -4.225 4.263 52.482", "N -0.376 7.151 52.482", "Ti -1.338 10.038 54.584", "N -1.338 5.226 54.584", "Ti -2.299 3.320 46.172", "N 1.557 6.202 46.163", "Ti 0.592 9.083 48.260", "N 0.594 4.273 48.280", "Ti -0.372 7.156 50.379", "N -0.372 2.344 50.372", "Ti -1.338 5.226 52.482", "N 2.512 8.113 52.482", "Ti -2.300 3.301 54.584", "N 1.549 6.188 54.584", "Ti 2.525 8.123 46.171", "N -5.179 7.166 46.141", "Ti 1.552 6.195 48.249", "N -6.143 5.236 48.277", "Ti 0.590 4.269 50.378", "N -3.260 11.005 50.373", "Ti -0.376 2.339 52.482", "N -4.225 9.076 52.482", "Ti 2.512 8.113 54.584", "N -5.188 7.151 54.584", "Ti -4.216 9.083 46.175", "N -4.218 4.280 46.150", "Ti -5.183 7.158 48.265", "N -1.336 10.047 48.278", "Ti -6.149 5.230 50.367", "N -2.299 8.118 50.373", "Ti -3.263 11.000 52.482", "N -3.263 6.188 52.482", "Ti -4.225 9.076 54.584", "N -4.225 4.264 54.584", "Ti -3.260 6.205 46.183", "N 0.593 9.089 46.171", "Ti -4.219 4.272 48.259", "N -0.375 7.160 48.281", "Ti -1.335 10.042 50.365", "N -1.336 5.231 50.373", "Ti -2.300 8.113 52.482", "N -2.300 3.301 52.482", "Ti -3.263 6.188 54.584", "N 0.587 9.076 54.584", "Ti -0.374 7.167 46.168", "N -0.368 2.351 46.172", "Ti -1.334 5.237 48.262", "N 2.518 8.121 48.282", "Ti -2.297 3.305 50.380", "N 1.552 6.193 50.368", "Ti 0.587 9.076 52.482", "N 0.587 4.263 52.482", "Ti -0.376 7.151 54.584", "N -0.376 2.339 54.584", "Ti 0.598 4.274 46.169", "N -3.258 11.012 46.148", "Ti -0.371 2.353 48.258", "N -4.219 9.082 48.271", "Ti 2.512 8.118 50.381", "N -5.185 7.155 50.374", "Ti 1.549 6.188 52.482", "N -6.150 5.226 52.482", "Ti 0.587 4.264 54.584", "N -3.263 11.000 54.584", "O -3.895 4.590 37.675"]}, "run_times": ["r²SCAN relaxation in our DFT code, 27 runs (253 to 254 atoms): 640 to 1,838 s each on 16 vCPUs (AMD EPYC).", "search of the dopant's sites with the learned potential PET-MAD (253 atoms): 841 s on 16 vCPUs (Intel Xeon).", "r²SCAN single point in our DFT code, 11 runs (2 to 254 atoms): 3 to 193 s each on 16 vCPUs (AMD EPYC).", "r²SCAN single point in our DFT code, 13 runs (253 to 507 atoms): 450 to 1,452 s each on 32 vCPUs (AMD EPYC).", "HSE06 single point in our DFT code, 10 runs (253 to 254 atoms): 288 to 393 s each on 32 vCPUs (AMD EPYC).", "r²SCAN relaxation in our DFT code, 4 runs (506 to 507 atoms): 780 to 949 s each on 32 vCPUs (AMD EPYC).", "r²SCAN band edges of a bulk crystal in our DFT code, 2 runs (2 atoms): 5 s each on 16 vCPUs (AMD EPYC).", "HSE06 band edges of a bulk crystal in our DFT code (2 atoms): 7 s on 16 vCPUs (AMD EPYC)."]}